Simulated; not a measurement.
{"formula": "BaGeS2", "space_group": "P2_1/c", "property": "refractive index and optical absorption", "method": {"name": "r²SCAN+rVV10 by independent particles, moved to HSE06's gap, without excitons, local fields, phonons or spin–orbit coupling", "program": "dft", "known_error": "In our tests on 54 crystals with direct gaps over 1.2 eV, it missed the refractive index measured below the gap by 3% on average, while Abbe numbers were about a quarter too high, and absorption near the edge was often only half the measured."}, "notes": ["The onsets share the error of HSE06's gap. In our tests on 150 semiconductors to which it gave 1 to 4 eV, HSE06 missed the measured gap by 0.3 eV on average, and was up to about 1 eV too narrow in ionic ones.", "Coordinates of k are in the reciprocal axes of the conventional cell.", "The remaining notes are on the crystal's structure and ground state.", "The gap in r²SCAN+rVV10 is typically 20 to 30% too narrow, by our tests."], "values": {"refractive_index_at_long_wavelengths": 2.49, "electronic_permittivity": 6.2, "refractive_index_at_589_nm": 2.7, "refractive_index_at_589_nm_by_polarisation": {"along b": 2.65, "at 31° from a": 2.69, "at 22° from c": 2.76}, "birefringence_at_long_wavelengths": 0.099, "birefringence_at_589_nm": 0.109, "abbe_number": null, "onset_of_direct_absorption_at_1_per_μm_eV": 2.71, "onset_above_band_gap_eV": 0.09, "onset_of_direct_absorption_at_10_per_μm_eV": 3.12, "direct_absorption_at_589_nm_per_μm": 0, "efficiency_of_an_ideal_solar_cell_0.5_μm_thick_by_direct_absorption_percent": 8.5}, "structure": {"cell": {"a": 5.904, "b": 11.855, "c": 6.196, "beta": 98.94}, "sites": [["Ba", "4e", 0.0835, 0.1156, 0.2594], ["Ge", "4e", 0.4335, 0.6381, 0.6931], ["S", "4e", 0.172, 0.124, 0.7716], ["S", "4e", 0.3894, 0.6706, 0.0699]], "relaxed_in": "r²SCAN+rVV10", "starting_structure": "a calculated one from the Open Quantum Materials Database"}, "ground_state": {"method": "r²SCAN+rVV10", "program": "dft", "energy_above_hull_meV_per_atom": 101, "magnetic_order": "none"}, "notes_on_the_results": {"notes": ["Every transition is moved up by 0.44 eV, which makes the least direct gap 2.61 eV, as in HSE06. That is also its band gap.", "The transition across r²SCAN+rVV10's least direct gap, at the zone-boundary point k = (0.5, 0, 0), is forbidden or nearly so: its Kane energy 2|p|²/m is under 0.01 eV. The first transition at that point whose mean Kane energy is 1 eV or more lies 0.36 eV higher.", "Some polarisation reaches 1 per μm at 2.65 eV, and at 3.02 eV all of them do, a spread of 0.37 eV. The first polarisation lies along b and the last at 23° from a, 90° apart.", "Up to 10 eV, the mean ε₂, smoothed by 0.1 eV, has peaks of 5.9 at 3.6 eV and 8.1 at 5.3 eV.", "The mean index rises by 0.2275 from 656 to 486 nm, for an Abbe number of 7.5, which doesn't count, since the crystal absorbs at or near those wavelengths.", "Sunlight (AM1.5G) offers 4.9 mA/cm² above the band gap of 2.61 eV, of which a film 500 nm thick on a mirror, with no reflection at its front, absorbs 4.0. With only the radiative loss of a perfect absorber with that gap, a film's efficiency would be 8.5%."]}, "run_times": {"this_property": ["HSE06 single point with band energies (16 atoms, 24 k-points, bands at 5 k-points): 18 s on 32 vCPUs (AMD EPYC).", "r²SCAN+rVV10 single point with independent-particle optics (16 atoms, 48 k-points, 24-point k-mesh for the optics, 169 bands, k·p interpolation between the k-points): 1.8 min on 4 vCPUs (AMD EPYC).", "r²SCAN+rVV10 single point with independent-particle optics (16 atoms, 48 k-points, 1 k-point for the optics, 49 empty bands): 49 s on 4 vCPUs (AMD EPYC).", "Together these used 20 vCPU-minutes."]}}